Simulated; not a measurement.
{"property": "capture of carriers at a defect's level", "host": "monoclinic HfO₂", "formula": "HfO2", "space_group": "P2_1/c", "defect": "a vacancy of Hf next to a vacancy of O", "symbol": "v_Hf–v_O", "level": "(-1/-2)", "lies_on": "site 2 of O's 2 kinds (3 Hf at a mean 2.08 Å in the crystal)", "series": ["Capture at the levels of v_Hf–v_O in monoclinic HfO₂", "Capture at the (-1/-2) level of v_Hf in monoclinic HfO₂, alone and with a neighbouring defect", "Capture at the (-1/-2) level of v_O in monoclinic HfO₂, alone and with a neighbouring defect"], "method": "Every value is calculated by DFT, and not measured, in our plane-wave PAW DFT code. Each is under its method's name: the screened hybrid HSE06; DD-r²SCAN, which is r²SCAN with a share of 1/ε∞ = 0.22 of unscreened exact exchange; the middle-range hybrid HISS; or plain r²SCAN, whose gap is too narrow. The cell has 144 sites, on r²SCAN's lattice, with one mean-value k-point and smooth cutoffs centred on 510 eV (HSE06 and HISS) and 540 eV (DD-r²SCAN and r²SCAN). Each charge's start came from a search of many sites, shapes and spins in r²SCAN and HSE06, on an earlier build. HSE06 relaxed those starts. To find two states that a downhill path joins, one charge's structure is then given the other charge and relaxed. Each method relaxed both states at those spins, and followed each along the line through the minima, with closed shells kept unpolarised. Lower electronic states were searched for at both minima's structures, and not at the other points. The points take a looser SCF tolerance than the default, which moved a test's energy by under 0.2 meV. Where the carrier leaves its orbital on the defect, the difference of the two curves is extended as a straight line. Levels have Kumagai and Oba's correction (Phys. Rev. B 89, 195205), and count from that method's own band edges. The ions beyond the cell are added, as a second vibration that a point charge displaces, to the relaxation energies, Huang–Rhys factors, light, barriers and cross-sections. Cross-sections follow Alkauskas, Yan and Van de Walle (Phys. Rev. B 90, 075202), on each method's anharmonic curves. All take HSE06's electron–phonon coupling with the bands within 26 meV of the edge, uncorrected for the cell's charge, and a point charge's Sommerfeld factor at HSE06's harmonic mean mass. That analysis is by our own code. There is no spin–orbit coupling, dispersion term, vibrational entropy or narrowing of the gap by vibrations.", "lab_check": {"result": "This kind missed most of the marks that were set before it was compared with measurements. Only its levels passed. The figures are HSE06's, mostly for Si, Ge and GaN, and no gate oxide or silicon nitride was checked.", "levels": "Passed in HSE06 and DD-r²SCAN, and missed in the other two. 55 of 57 were found, and missed by 0.13 eV on average (10% of the gap), and by up to 0.67. DD-r²SCAN's missed by 0.13, HISS's by 0.18 and r²SCAN's by 0.28. Differences within a host missed by 0.14 eV, which is 90% of their mean size, though those over 0.2 eV had the right sign in 93% of pairs. The only three in oxides (Ga₂O₃ and ZnO) were all about 0.4 eV too shallow (34 to 71% of their depth). HSE06's gaps of GaN and AlN are 8% too narrow, and the other hybrids' 5 to 16% too wide. Oxides' gaps may be further off.", "relaxation_energies": "Missed. 20 were too large by 0.17 eV on average (53% of the measured mean), as an offset and not a factor, and the other hybrids' were larger still. In GaN about 0.07 eV of that comes from how the measured ones are defined. Changes within a host were good to 28%, and those over 0.1 eV had the right sign in 96% of pairs. Ten phonon energies were 37% too low, largely as they leave out the ions beyond the cell.", "light": "Missed. All 16 energies were too low, by 0.45 eV on average (17%; DD-r²SCAN's missed by 12% and HISS's by 11%) and by up to 1.3 in ZnO, though changes over 0.2 eV within a host all had the right sign. Ten widths in GaN were within 11% on average, but their order was unreliable.", "cross_sections": "Missed badly. 30 of 44 got a value. The 16 that release under three times their relaxation energy were off by a median factor of 10, and by up to 10⁵. The other 14 were off by a median factor of about 6,000, and by up to 10¹⁰ or more, nearly all too low, as were all 7 at attractive centres.", "barriers": "Missed. The cross-sections' own had a value for only 11, which missed by 0.02 eV on average, or as much as their size. Of the 16 classical barriers on the curves, 8 were under 0.1 eV, and the rest were 0.12 to 2.3 eV. So a high barrier or a small cross-section here doesn't show that the real capture is slow."}, "known_error": "A random sample, of 69 levels of 25 defects, was repeated in HSE06 in a cell about twice as large, at one k-point. In gaps over 2 eV the levels moved by 0.3% of the gap on average, the relaxation energies by 1.5% of their mean and the barriers by 5% of theirs. In narrower gaps those were 1.3%, 7% and 27%, the last mostly in a few cases. Cross-sections typically moved under twofold, but at worst by over 10⁵ (in Ge). By the later, fuller set of those repeats, about one in nine distances between the minima, and one in seven Huang–Rhys factors, moved by 10% or more. Searching 26 crossings in all coordinates changed their barriers by about 20% of their mean, and lowered 5 by over 0.1 eV. In a small cell, VASP's HSE06 repeated 172 sums of the two relaxation energies to 0.3% of their mean in the wider gaps, and to 0.5% in the narrower. In one more it ended in another electronic state, and was 55% higher. A barrier that rests on an extended curve is rough. Searching 61 defects again, with three times the random moves, found a lower state at 7 of their 183 stable charges (4%).", "definitions": "Q is the mass-weighted distance along the straight line from the higher charge's minimum (x = 0) to the lower's (x = 1). A charge's relaxation energy is its energy at the other's structure above its own minimum. Its phonon energy is from the cell's curvature along Q about that minimum, and its Huang–Rhys factor counts the phonons in its relaxation. A barrier on the curves is the least classical energy at which the two states meet, with the carrier at its band's edge. Tunnelling or a crossing off the line can make a real activation energy far lower, and a repulsive centre's field adds to it. Marcus's is (released − λ)²/4λ, for the mean relaxation energy λ, where the two are within twofold. A capture is inverted if it releases more than the final charge's relaxation energy. Light's energies are vertical ones, between the level and that band's edge. They're given where they lie in the gap and both charges keep the carrier on the defect, and don't show that it glows. A width is at half height, for a Gaussian. It takes one vibration along the line for all those in the cell, and so is narrower than they would give wherever soft and stiff ones both take part. A cross-section is for direct capture by many phonons alone, into one final structure, and is the coefficient over √(3kT/m), with the density-of-states mass. It leaves out capture through excited or hydrogen-like states, other vibrations, Auger capture and light, so a real one can be far larger. The carrier is taken to be in its band, though many oxides trap holes by themselves. A host's atom between the sites, with an empty site beside it, has sometimes just swung aside by about 1 Å, with its bonds whole. A small v is a vacancy.", "notes_with_values_in_HSE06_unless_they_name_another_method": ["In this host HSE06 traps a hole with no defect, about 0.11 eV from its band's edge. So a defect binds one only by as much as its level is deeper than that.", "Some of these results are doubtful; see the notes after them."], "band_gap_eV": {"HSE06": 5.72, "DD-r²SCAN": 6.58, "HISS": 6.58, "r²SCAN": 4.59}, "level_above_valence_band_eV": {"HSE06": 1.49, "DD-r²SCAN": 2.01, "HISS": 2.12, "r²SCAN": 0.74}, "distance_between_the_minima_u½Å": {"HSE06": 3.48, "DD-r²SCAN": 3.49, "HISS": 3.46, "r²SCAN": 3.35}, "longest_move_of_an_atom_Å": {"HSE06": 0.34, "DD-r²SCAN": 0.34, "HISS": 0.33, "r²SCAN": 0.33}, "part_of_each_relaxation_energy_from_ions_beyond_the_cell_eV": 0.28, "states": [{"charge": -1, "net_spin_μB": 1, "structure_in_HSE06": "A 7-fold site of Hf is empty. A 3-fold site of O is empty. The two empty sites are 2.05 Å apart.", "relaxation_is_a_rough_one_from_an_extended_curve_in": "r²SCAN", "relaxation_energy_eV": {"HSE06": 1.26, "DD-r²SCAN": 1.47, "HISS": 1.66, "r²SCAN": 1.06}, "phonon_energy_meV": {"HSE06": 29, "DD-r²SCAN": 30, "HISS": 31, "r²SCAN": 26}, "Huang_Rhys_factor": {"HSE06": 37.0, "DD-r²SCAN": 43.0, "HISS": 48.0, "r²SCAN": 33.0}}, {"charge": -2, "net_spin_μB": 0, "structure_in_HSE06": "A 7-fold site of Hf is empty. A 3-fold site of O is empty. The two empty sites are 2.05 Å apart.", "relaxation_energy_eV": {"HSE06": 1.65, "DD-r²SCAN": 1.72, "HISS": 1.78, "r²SCAN": 1.45}, "phonon_energy_meV": {"HSE06": 32, "DD-r²SCAN": 33, "HISS": 34, "r²SCAN": 30}, "Huang_Rhys_factor": {"HSE06": 46.0, "DD-r²SCAN": 47.0, "HISS": 48.0, "r²SCAN": 42.0}}], "electron_capture": {"reaction": "v_Hf–v_O(-1) + e⁻ → v_Hf–v_O(-2)", "centre": "repulsive", "energy_released_eV": {"HSE06": 4.23, "DD-r²SCAN": 4.57, "HISS": 4.46, "r²SCAN": 3.84}, "Marcus's_barrier_eV": {"HSE06": 1.32, "DD-r²SCAN": 1.39, "HISS": 1.09, "r²SCAN": 1.33}, "emitted_light_eV": {"HSE06": 2.58, "DD-r²SCAN": 2.85, "HISS": 2.68, "r²SCAN": 2.39}, "its_width_at_0_K_eV": {"HSE06": 0.59, "DD-r²SCAN": 0.6, "HISS": 0.61, "r²SCAN": 0.58}, "absorbed_light_that_frees_the_carrier_eV": {"HSE06": 5.49, "DD-r²SCAN": 6.03, "HISS": 6.11}, "direct_multiphonon_cross_section_at_300_K_cm²": {"HSE06": "under 1e-24", "DD-r²SCAN": "under 1e-24", "HISS": "under 1e-24", "r²SCAN": "under 1e-24"}, "in_HSE06": {"coupling_eV_per_u½Å": 0.017, "coupling_taken_at": "v_Hf–v_O(-1)", "Sommerfeld_factor_at_300_K": 0.009}}, "hole_capture": {"reaction": "v_Hf–v_O(-2) + h⁺ → v_Hf–v_O(-1)", "centre": "attractive", "energy_released_eV": {"HSE06": 1.49, "DD-r²SCAN": 2.01, "HISS": 2.12, "r²SCAN": 0.74}, "barrier_rests_on_an_extended_curve_in": "HSE06, DD-r²SCAN, HISS and r²SCAN", "barrier_on_the_curves_eV": {"HSE06": 0.0, "DD-r²SCAN": 0.04, "HISS": 0.05, "r²SCAN": 0.03}, "Marcus's_barrier_eV": {"HSE06": 0.0, "DD-r²SCAN": 0.03, "HISS": 0.02, "r²SCAN": 0.05}, "emitted_light_eV": {"HSE06": 0.23, "DD-r²SCAN": 0.55, "HISS": 0.46}, "absorbed_light_that_frees_the_carrier_eV": {"HSE06": 3.14, "DD-r²SCAN": 3.73, "HISS": 3.9, "r²SCAN": 2.2}, "doubts_on_the_cross_section": "A value over 1.4e-14 cm² passes what s-wave scattering allows at 300 K, so it only shows that the capture is very fast.", "direct_multiphonon_cross_section_at_300_K_cm²": {"HSE06": 3.3e-13, "DD-r²SCAN": 1.2e-13, "HISS": 1e-13, "r²SCAN": 1.3e-13}, "its_range_among_the_hybrids_in_decades": 0.5, "in_HSE06": {"coupling_eV_per_u½Å": 0.016, "coupling_taken_at": "v_Hf–v_O(-1)", "Sommerfeld_factor_at_300_K": 30.0, "coefficient_at_300_K_cm³_per_s": 2.2e-06, "cross_section_cm²": {"150 K": 7.3e-13, "450 K": 2e-13}, "its_activation_energy_near_300_K_eV": -0.03}}, "agreement_between_methods": {"the_level_lies": {"in the gap's lower half": "HSE06, DD-r²SCAN, HISS and r²SCAN"}, "the_lower_barrier_on_the_curves_is": {"the hole's": "HSE06, DD-r²SCAN, HISS and r²SCAN"}, "the_electron's_capture_is": {"inverted": "HSE06, DD-r²SCAN, HISS and r²SCAN"}, "the_hole's_capture_is": {"inverted": "HSE06, DD-r²SCAN and HISS", "not inverted": "r²SCAN"}, "range_of_λ_among_the_hybrids_as_percent_of_its_mean": 16}, "atoms_in_HSE06": {"orbital_that_takes_the_carrier": "By Löwdin's projections at x = 0.5 and one k-point, which can make like atoms differ, it has 70% on O1 (mostly p), and 4% on the half of the atoms that is furthest from the defect.", "bonds_and_near_distances_that_change_most_Å_from_-1_to_-2": ["Hf3–O1 2.196 → 1.991", "Hf4–O1 2.125 → 1.923", "O3–O7 4.161 → 4.333", "O4–O1 3.614 → 3.777", "O6–O1 3.702 → 3.540", "Hf4–O15 2.110 → 2.237", "Hf4–O13 2.221 → 2.346", "Hf3–O11 2.226 → 2.340", "Hf3–O14 2.132 → 2.244"], "shortest_distances_between_a_vacancy's_neighbours_Å": ["O–O 2.74 → 2.73 (2.53 in the perfect crystal)", "O–O 2.73 → 2.74 (2.53 in the perfect crystal)", "O–O 2.79 → 2.80 (2.57 in the perfect crystal)", "O–O 2.84 → 2.84 (2.65 in the perfect crystal)", "O–O 2.78 → 2.94 (2.79 in the perfect crystal)", "O–O 2.95 → 2.95 (2.65 in the perfect crystal)"], "columns": "atom | place at x = 0, in Å from the defect's middle | move to x = 1, in Å | moments at x = 0 and 1, in μB | Bader charges likewise", "nearest_atoms": ["O1 | 0.50 1.82 -0.98 | -0.15 0.29 0.10 | 0.83 0.00 | -0.78 -1.28", "O3 | -0.03 1.29 1.71 | -0.07 -0.12 0.17 | 0.03 0.00 | -1.28 -1.29", "Hf1 | 2.12 -2.20 -0.68 | 0.01 -0.01 0.00 | 0.00 0.00 | 2.73 2.73", "Hf2 | 1.53 0.26 2.13 | 0.01 -0.01 0.02 | 0.00 0.00 | 2.73 2.72", "O4 | -1.60 -1.03 -1.67 | 0.01 0.01 -0.01 | 0.00 0.00 | -1.34 -1.34", "O5 | -2.08 -1.14 1.13 | 0.01 -0.01 -0.01 | 0.00 0.00 | -1.34 -1.34", "O6 | -2.63 1.78 1.00 | 0.00 0.01 0.00 | 0.00 0.00 | -1.36 -1.36", "O7 | -2.08 1.71 -1.89 | -0.06 -0.01 -0.01 | 0.01 0.00 | -1.35 -1.36", "O8 | 1.25 -1.31 -2.35 | 0.01 -0.01 0.00 | 0.00 0.00 | -1.37 -1.37", "O9 | 0.30 -3.04 -0.77 | 0.00 0.00 0.00 | 0.00 0.00 | -1.37 -1.37", "O10 | 0.41 -1.36 2.71 | 0.03 -0.06 -0.01 | 0.00 0.00 | -1.38 -1.38", "Hf3 | -0.48 2.67 -2.75 | 0.06 -0.04 0.11 | 0.01 0.00 | 2.76 2.75", "Hf4 | 2.08 3.18 -0.55 | -0.12 -0.06 -0.04 | 0.01 0.00 | 2.75 2.72", "O11 | -1.53 1.64 -4.42 | -0.01 -0.02 -0.01 | 0.00 0.00 | -1.40 -1.41", "O12 | -0.53 2.00 4.35 | -0.04 0.07 0.06 | 0.00 0.00 | -1.37 -1.37", "O13 | 3.18 4.20 1.08 | 0.00 -0.01 0.01 | 0.00 0.00 | -1.41 -1.42", "O14 | -1.09 4.15 -4.15 | 0.01 0.00 0.00 | 0.00 0.00 | -1.41 -1.42", "O15 | 3.61 4.26 -1.52 | 0.01 0.01 -0.03 | 0.00 0.00 | -1.41 -1.42"]}, "curves_in_HSE06": {"columns": "x | Q in u½Å | the cell's energy in eV above its own minimum, of v_Hf–v_O(-1) | of v_Hf–v_O(-2). Brackets mark a point that the curve leaves out, as one charge's electrons are changing their state there or before it, and a dash one that wasn't obtained.", "points": ["-1.49 | -5.17 | 2.592 | 6.970", "-1.08 | -3.75 | 1.392 | 5.180", "-0.70 | -2.43 | 0.595 | 3.650", "-0.34 | -1.18 | 0.141 | 2.369", "0.00 | 0.00 | 0.000 | 1.371", "0.25 | 0.87 | 0.076 | 0.790", "0.50 | 1.74 | 0.299 | 0.358", "0.75 | 2.61 | 0.639 | 0.091", "1.00 | 3.48 | (0.979) | 0.000", "1.31 | 4.56 | (1.238) | 0.144", "1.63 | 5.68 | – | 0.600", "1.97 | 6.85 | – | 1.393", "2.33 | 8.11 | – | 2.584"]}, "host_crystal": {"primitive_cell_Å": ["5.1136 0.0000 -0.0068", "0.0000 5.1816 0.0000", "-0.8647 0.0000 5.2237"], "supercell_matrix": [[-1, 2, -1], [1, 2, 1], [2, -1, -1]], "nearest_image_Å": 12.4, "means_over_directions_in_r²SCAN": {"optical_permittivity": 4.55, "static_permittivity": 17.6, "mean_longitudinal_optical_phonon_meV": 83}, "masses_of_one_band_and_valley_in_HSE06": {"electron": {"density_of_states": 1.6, "harmonic_mean": 1.3}, "hole": {"density_of_states": 3.1, "harmonic_mean": 2.7}}}, "notes_on_the_results": {"notes_with_values_in_HSE06_unless_they_name_another_method": ["v_Hf–v_O(-1) is never the lowest charge (a negative U), by at least 0.19 eV: 0 and -2 are equal at 1.68 eV from the valence band's edge.", "In HSE06 and DD-r²SCAN the carrier changes its orbital on the defect between the minima. The curves keep to one orbital, so barriers beyond that change are less sure."]}, "run_times": ["HSE06 relaxation and search for lower electronic states in our DFT code, 3 runs (142 atoms): 27 to 39 s each on one H100.", "HSE06 in our DFT code: both charges' relaxations, the points of both curves, and the searches for lower electronic states (142 atoms): 231 s on one H100.", "HSE06 relaxation of the perfect supercell, and band edges in the primitive cell, in our DFT code (144 atoms): 19 s on one H200.", "HSE06 electron–phonon couplings with the band edges in our DFT code (142 atoms): 184 s on one H100.", "DD-r²SCAN in our DFT code: both charges' relaxations, the points of both curves, and the searches for lower electronic states (142 atoms): 297 s on one H100.", "DD-r²SCAN relaxation of the perfect supercell, and band edges in the primitive cell, in our DFT code (144 atoms): 17 s on one H200.", "HISS in our DFT code: both charges' relaxations, the points of both curves, and the searches for lower electronic states (142 atoms): 306 s on one H100.", "HISS relaxation of the perfect supercell, and band edges in the primitive cell, in our DFT code (144 atoms): 49 s on one H200.", "r²SCAN in our DFT code: both charges' relaxations, the points of both curves, and the searches for lower electronic states (142 atoms): 1,806 s on 32 vCPUs (AMD EPYC 9755).", "r²SCAN relaxation of the perfect supercell, and band edges in the primitive cell, in our DFT code (144 atoms): 20 s on 32 vCPUs (AMD EPYC)."]}